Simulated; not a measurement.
{"capacitor": "A film of tetragonal (P4mm) PbTiO₃ (001), 17 cation planes thick, ending in PbO, at the polar bulk's lattice, between Pt(001) electrodes, with La in place of all the outermost cations at the top face", "model": "It's a periodic stack at 0 K, which starts as one domain with abrupt, coherent interfaces, though the search may move their outermost anions. One slab of the electrode joins the film's top to the next image's bottom, which shorts the capacitor. The cell's area is 15.0 Å², each plane has 1 of the film's cations, and the electrodes are strained onto it. All but three planes at each face of the film move sideways as one, so in its middle the octahedra can't tilt, nor the film polarise in its plane. Each electrode is centred on the fourfold axis of a simple perovskite's cell, and the stack is held to whatever symmetry it has.", "method": "Plane-wave PAW DFT in VASP 6.6.1 at 520 eV, with 9 irreducible k-points, Gaussian smearing of 0.15 eV and no spin. For each face the learned potential PET-MAD proposed structures, from the registries that keep a simple perovskite's fourfold axis, at one orientation of the electrode. Where it found several low ones, they were ranked by three DFT steps each, in a film of 9 cation planes whose middle was held as in the bulk. The whole stack's atoms and its third cell vector were then relaxed in r²SCAN+rVV10, with PET-MAD proposing the steps. Every other method is a single point on that structure. A barrier is the distance from the Fermi level to the film's band edge, extrapolated to its outermost cations along the straight line of the electrostatic potential at its middle's atoms, whose slope is the field. In a polar (001) fluorite that line is fitted with a tail from each face, which falls to 31% a plane, so its field is the one that the middle would have without the faces' distortions. r²SCAN+rVV10's edges are those of a crystal that repeats the film's middle, on a Γ-centred mesh and without spin–orbit coupling. Each other method's edges are those, moved by its difference from r²SCAN+rVV10 in the bulk. r²SCAN+rVV10, PBEsol, LDA and RPBE, whose gaps are too small, are each self-consistent in the whole stack, as is TASK, whose gap is wider. The values with HSE06's edges keep r²SCAN+rVV10's potential and Fermi level in the stack. HSE06's shift of the bulk's edges is calculated with the PAW file Pb_d, and everything else with Pb_d_GW. The polarisation is the Berry phase of the crystal that repeats the middle, and the displacement field adds the electrons' response to the film's field, by PBEsol's optical permittivity. A layer's offset is null where it lacks a fifth or more of the bulk's anions. A contact is a pair within 1.2 times the sum of its covalent radii, and isn't a bond where anions lie between two metals.", "known_errors": "These ideal interfaces miss our marks against measured ones, which are rough, oxidised and full of defects. Our 52 barriers with HSE06's edges are a mean of 0.6 eV (28%) off, counting three that we couldn't calculate as wholly wrong, and their changes between electrodes 0.47 eV (94%), with 71% of signs right. In GaN the Fermi level always came out too near the valence band, by up to 1.2 eV. In our own tests, HSE06 in the whole stack differed from its edges alone by a mean of 0.15 eV, and by up to 0.7 (25%). An electrode twice as thick moved two stacks' barriers by up to 0.07 eV (3%), and Quantum ESPRESSO matched VASP's PBEsol barriers to a mean of 0.01 eV (under 1%). The barriers' changes on switching also miss our mark. Eight are a mean of 0.7 eV (130%) from measured ones, which is worse than guessing no change. SrRuO₃'s screening length on BaTiO₃ is 2.1 and 3.4 times two measured ones. An electrode twice as thick moved two stacks' changes by 0.05 eV (14 and 10%). The four built-in voltages that we checked against measurements were a mean of 1.3 V (about 190%) off, and two had the wrong sign. These energies have no measured values to be checked against. Faces of nearly the same energy can have very different barriers, and the search can miss a lower one. Between HfO₂, Hf₀.₅Zr₀.₅O₂ and ZrO₂ on one electrode, beyond the usual shift between those films, 30% of the barriers differed by over 0.25 eV (14% of their mean), and the worst by 2.5 eV, which can reverse the change on switching. So such a difference may come from the face that was found, and not from the film or electrode.", "numerical_checks": {"polarised_upwards": "The relaxation took 10 DFT points, and left a largest force of 0.047 eV/Å. A single point with spin ended with no moment over 0.05 µB. A finer k-mesh moves PBEsol's barriers by up to 0.089 eV (5.2% of its gap), and the voltage across the film from -1.335 to -1.270 V (by 5%).", "polarised_downwards": "The relaxation took 8 DFT points, and left a largest force of 0.022 eV/Å. A single point with spin ended with no moment over 0.05 µB. A finer k-mesh moves PBEsol's barriers by up to 0.012 eV (0.7% of its gap), and the voltage across the film from 0.756 to 0.734 V (by 3%)."}, "doubts": ["Some of these results are doubtful; see the notes after them."], "the_film's_bulk": {"lattice": "stress-free", "atoms_in_its_cell": 5, "that_cell's_r²SCAN+rVV10_edges_A": [3.879, 3.879, 4.179], "angles_deg": [90.0, 90.0, 90.0], "gaps_eV": {"r²SCAN+rVV10": 2.04, "PBEsol": 1.7, "LDA": 1.64, "RPBE": 1.78, "TASK": 2.55, "HSE06": 2.94}, "the_polar_phase's_r²SCAN+rVV10_polarisation_across_the_film_uC_per_cm2": 91.8, "its_PBEsol_optical_permittivity": 6.77}, "the_electrodes": {"crystal": "fcc Pt", "face": "Pt(001)", "r²SCAN+rVV10_bulk_a_b_c_A": [3.935, 3.935, 3.935], "principal_strains_to_fit_the_film_percent": [-1.4, -1.4], "atomic_planes": 5, "atoms_in_its_first_plane": {"Pt": 2}}, "on_switching": {"about": "Each electrode keeps one registry in both polarities, but its bonding can change. The effective screening length is ε₀ times the barrier's change over the displacement field's, and is negative where that bonding outweighs the imperfect screening.", "the_bottom_electrode": {"electron_barrier_with_the_polarisation_pointing_away_less_towards_it_eV": {"the_methods_agree_in_sign": "yes", "PBEsol_on_a_finer_k-mesh": 0.18}}, "the_top_electrode": {"electron_barrier_with_the_polarisation_pointing_away_less_towards_it_eV": {"the_methods_agree_in_sign": "yes", "PBEsol_on_a_finer_k-mesh": 1.83}}, "built-in_voltage_as_the_top's_electron_barrier_less_the_bottom's_interpolated_to_no_displacement_field_V": {"the_methods_agree_in_sign": "yes"}, "mean_of_the_two_electron_barriers_upwards_less_downwards_eV": {"r²SCAN+rVV10": -1.04, "PBEsol": -0.88, "LDA": -0.84, "RPBE": -0.9, "TASK": -1.19, "the_methods_agree_in_sign": "yes"}, "energy_polarised_upwards_less_downwards_J_per_m2": {"r²SCAN+rVV10": 0.79, "PBEsol": 0.72, "LDA": 0.43, "RPBE": 1.58, "the_methods_agree_in_sign": "yes", "PBEsol_on_a_finer_k-mesh": 0.69}, "r²SCAN+rVV10_voltage_on_the_top_electrode_that_would_make_both_equally_stable_to_first_order_V": -0.58}, "what_the_change_does": {"about": "These are against the same capacitor with no change. The changed face was searched afresh, so they include any change in its reconstruction or registry, which can outweigh a small change's own effect.", "without_the_change": "It stays polar, with 97% of the bulk's polarisation across its middle.", "polarised_upwards": {"outcome": "It stays polar, with 64% of the bulk's polarisation across its middle.", "shift_of_the_top's_electron_barrier_eV": {"the_methods_agree_in_sign": "yes"}}, "polarised_downwards": {"outcome": "It stays polar, with 90% of the bulk's polarisation across its middle."}}, "polarised_upwards": {"outcome": "It stays polar, with 64% of the bulk's polarisation across its middle.", "between_the_outermost_cation_planes_A": 32.43, "barriers_at_the_bottom_and_top_eV": {"HSE06's edges on r²SCAN+rVV10's line-up": {"for_electrons": [1.62], "for_holes": [1.23]}, "r²SCAN+rVV10": {"for_electrons": [1.1, -0.42], "for_holes": [0.86, 2.38]}, "PBEsol": {"for_electrons": [0.93, -0.41], "for_holes": [0.68, 2.02]}, "LDA": {"for_electrons": [0.88, -0.41], "for_holes": [0.67, 1.96]}, "RPBE": {"for_electrons": [0.96, -0.4], "for_holes": [0.74, 2.09]}, "TASK": {"for_electrons": [1.34, -0.44], "for_holes": [1.13, 2.91]}, "PBEsol_on_a_finer_k-mesh": {"for_electrons": [0.95, -0.32], "for_holes": [0.66, 1.93]}}, "r²SCAN+rVV10_in_the_middle": {"upward_polarisation_of_its_structure_at_no_field_uC_per_cm2": 58.5, "upward_displacement_field_uC_per_cm2": 55.7, "strain_across_the_film_percent": -3.3}, "r²SCAN+rVV10_cation_planes_from_the_bottom": {"height_A": [0.0, 1.88, 3.98, 5.92, 8.01, 9.96, 12.05, 14.0, 16.09, 18.05, 20.14, 22.09, 24.18, 26.13, 28.22, 30.18, 32.43], "cations'_offset_above_their_layer's_anions_A": [0.34, 0.18, 0.26, 0.21, 0.26, 0.21, 0.26, 0.21, 0.26, 0.21, 0.26, 0.21, 0.26, 0.21, 0.26, 0.16, 0.46], "that_offset_in_the_bulk_A": [0.47, 0.34, 0.47, 0.34, 0.47, 0.34, 0.47, 0.34, 0.47, 0.34, 0.47, 0.34, 0.47, 0.34, 0.47, 0.34, 0.47], "states_at_the_Fermi_level_per_eV_and_cation": [0.13, 0.049, 0.0057, 0.0037, 0.00014, 0.00024, 1.1e-05, 2e-05, 1.6e-05, 4.6e-05, 0.00014, 0.0062, 0.0012, 0.17, 0.0024, 0.18, 0.12], "cations'_mean_Bader_charge_e": [1.39, 2.3, 1.44, 2.31, 1.44, 2.31, 1.44, 2.31, 1.44, 2.31, 1.44, 2.31, 1.44, 2.31, 1.43, 2.28, 1.9]}, "r²SCAN+rVV10_interfaces": {"bottom": {"outermost_cations_to_the_electrode's_first_plane_A": 2.56, "that_plane's_buckling_A": 0.33, "outermost_non-metals'_heights_beyond_those_cations_A": {"O": [0.34]}, "contacts_from_the_film_to_the_electrode": [{"pair": "O–Pt", "per_nm2": 6.6, "shortest_and_mean_A": [2.05, 2.05]}, {"pair": "Pb–Pt", "per_nm2": 6.6, "shortest_and_mean_A": [2.72, 2.72]}], "Bader_charge_of_the_electrode's_nearer_half_e_per_nm2": 0.52, "outermost_non-metals'_mean_Bader_charges_e": {"O": -1.11}, "search": "Of 4 structures relaxed on PET-MAD, no other was distinct and low enough to try in DFT."}, "top": {"outermost_cations_to_the_electrode's_first_plane_A": 2.37, "that_plane's_buckling_A": 0.05, "outermost_non-metals'_heights_beyond_those_cations_A": {"O": [-0.46]}, "contacts_from_the_film_to_the_electrode": [{"pair": "La–Pt", "per_nm2": 26.6, "shortest_and_mean_A": [3.04, 3.06]}], "Bader_charge_of_the_electrode's_nearer_half_e_per_nm2": -4.77, "outermost_non-metals'_mean_Bader_charges_e": {"O": -1.23}, "search": "PET-MAD relaxed 4 structures, and DFT tried 2. In J/m² over the chosen one, as the mean of both polarities, they had 0.00, 0.13 in r²SCAN+rVV10, roughly, and 0.00, 0.14 on PET-MAD."}}, "r²SCAN+rVV10_structure": {"formula": "Pb8O25Ti8La1Pt10", "cell_A": [[3.879, 0.0, 0.0], [0.0, 3.879, 0.0], [0.0, 1.939, 45.461]], "atoms_x_y_z_A": "Pt 1.94 0.00 -4.60; Pt 0.00 1.94 -4.60; Pt 0.00 0.00 -2.72; Pt 1.94 1.94 -2.39; O 1.94 1.94 -0.34; Pb 0.00 0.00 0.00; O 1.94 0.00 1.70; O 0.00 1.94 1.70; Ti 1.94 1.94 1.88; O 1.94 1.94 3.71; Pb 0.00 0.00 3.98; O 1.94 0.00 5.71; O 0.00 1.94 5.71; Ti 1.94 1.94 5.92; O 1.94 1.94 7.76; Pb 0.00 0.00 8.01; O 1.94 0.00 9.75; O 0.00 1.94 9.75; Ti 1.94 1.94 9.96; O 1.94 1.94 11.80; Pb 0.00 0.00 12.05; O 1.94 0.00 13.79; O 0.00 1.94 13.79; Ti 1.94 1.94 14.00; O 1.94 1.94 15.84; Pb 0.00 0.00 16.09; O 1.94 0.00 17.83; O 0.00 1.94 17.83; Ti 1.94 1.94 18.05; O 1.94 1.94 19.88; Pb 0.00 0.00 20.14; O 1.94 0.00 21.87; O 0.00 1.94 21.87; Ti 1.94 1.94 22.09; O 1.94 1.94 23.92; Pb 0.00 0.00 24.18; O 1.94 0.00 25.92; O 0.00 1.94 25.92; Ti 1.94 1.94 26.13; O 1.94 1.94 27.96; Pb 0.00 0.00 28.22; O 1.94 0.00 30.02; O 0.00 1.94 30.02; Ti 1.94 1.94 30.18; O 1.94 1.94 31.97; La 0.00 0.00 32.43; Pt 0.00 1.94 34.78; Pt 1.94 0.00 34.82; Pt 1.94 1.94 36.83; Pt 0.00 0.00 36.86; Pt 1.94 0.00 38.83; Pt 0.00 1.94 38.88"}}, "polarised_downwards": {"outcome": "It stays polar, with 90% of the bulk's polarisation across its middle.", "between_the_outermost_cation_planes_A": 33.16, "barriers_at_the_bottom_and_top_eV": {"HSE06's edges on r²SCAN+rVV10's line-up": {"for_electrons": [1.47, 2.32], "for_holes": [1.45, 0.59]}, "r²SCAN+rVV10": {"for_electrons": [0.95, 1.8], "for_holes": [1.07, 0.22]}, "PBEsol": {"for_electrons": [0.77, 1.52], "for_holes": [0.91, 0.15]}, "LDA": {"for_electrons": [0.69, 1.45], "for_holes": [0.92, 0.16]}, "RPBE": {"for_electrons": [0.79, 1.58], "for_holes": [0.97, 0.18]}, "TASK": {"for_electrons": [1.15, 2.12], "for_holes": [1.38, 0.41]}, "PBEsol_on_a_finer_k-mesh": {"for_electrons": [0.78, 1.51], "for_holes": [0.9, 0.16]}}, "upward_field_in_the_film_MV_per_cm": {"r²SCAN+rVV10": 2.6, "PBEsol": 2.3, "LDA": 2.3, "RPBE": 2.4, "TASK": 2.9}, "r²SCAN+rVV10_in_the_middle": {"upward_polarisation_of_its_structure_at_no_field_uC_per_cm2": -83.0, "upward_displacement_field_uC_per_cm2": -81.4, "strain_across_the_film_percent": -0.9}, "r²SCAN+rVV10_cation_planes_from_the_bottom": {"height_A": [0.0, 2.22, 4.17, 6.37, 8.31, 10.5, 12.45, 14.65, 16.59, 18.79, 20.73, 22.93, 24.87, 27.07, 28.99, 31.23, 33.16], "cations'_offset_above_their_layer's_anions_A": [-0.43, -0.31, -0.41, -0.31, -0.41, -0.31, -0.41, -0.31, -0.41, -0.31, -0.41, -0.3, -0.41, -0.3, -0.43, -0.29, -0.22], "that_offset_in_the_bulk_A": [-0.47, -0.34, -0.47, -0.34, -0.47, -0.34, -0.47, -0.34, -0.47, -0.34, -0.47, -0.34, -0.47, -0.34, -0.47, -0.34, -0.47], "states_at_the_Fermi_level_per_eV_and_cation": [0.067, 0.013, 0.0037, 0.0005, 0.00029, 4.6e-05, 3.1e-05, 2.7e-06, 5.8e-06, 4.3e-06, 1.8e-05, 4.4e-05, 6e-05, 0.00098, 0.0019, 0.014, 0.032], "cations'_mean_Bader_charge_e": [1.19, 2.29, 1.43, 2.29, 1.43, 2.29, 1.43, 2.29, 1.43, 2.29, 1.43, 2.29, 1.43, 2.3, 1.42, 2.3, 2.08]}, "r²SCAN+rVV10_interfaces": {"bottom": {"outermost_cations_to_the_electrode's_first_plane_A": 2.68, "that_plane's_buckling_A": 0.01, "outermost_non-metals'_heights_beyond_those_cations_A": {"O": [-0.43]}, "contacts_from_the_film_to_the_electrode": [{"pair": "Pb–Pt", "per_nm2": 6.6, "shortest_and_mean_A": [2.67, 2.67]}], "Bader_charge_of_the_electrode's_nearer_half_e_per_nm2": -2.02, "outermost_non-metals'_mean_Bader_charges_e": {"O": -1.16}, "search": "Of 4 structures relaxed on PET-MAD, no other was distinct and low enough to try in DFT."}, "top": {"outermost_cations_to_the_electrode's_first_plane_A": 2.84, "that_plane's_buckling_A": 0.03, "outermost_non-metals'_heights_beyond_those_cations_A": {"O": [0.22]}, "contacts_from_the_film_to_the_electrode": [{"pair": "La–Pt", "per_nm2": 26.6, "shortest_and_mean_A": [3.43, 3.44]}], "Bader_charge_of_the_electrode's_nearer_half_e_per_nm2": -1.47, "outermost_non-metals'_mean_Bader_charges_e": {"O": -1.28}, "search": "PET-MAD relaxed 4 structures, and DFT tried 2. In J/m² over the chosen one, as the mean of both polarities, they had 0.00, 0.13 in r²SCAN+rVV10, roughly, and 0.00, 0.14 on PET-MAD."}}, "r²SCAN+rVV10_structure": {"formula": "La1O25Ti8Pb8Pt10", "cell_A": [[3.879, 0.0, 0.0], [0.0, 3.879, 0.0], [0.0, 1.939, 46.653]]}}, "notes_on_the_results": {"doubts": ["With the film polarised upwards, in r²SCAN+rVV10 a band edge at a face is past the Fermi level, so carriers have spilled into the film. ", "With the film polarised downwards, in r²SCAN+rVV10 a band edge at a face is within 0.3 eV of the Fermi level or past it, so carriers may spill into the film and screen it more than they would with the true gap."]}, "run_times": ["r²SCAN+rVV10 relaxation of the film's bulk crystal in VASP (5 atoms): 538 s on 32 vCPUs (AMD EPYC).", "r²SCAN+rVV10, PBEsol, LDA, RPBE, TASK band edges of the film's bulk crystal in VASP (5 atoms): 48 s on 32 vCPUs (AMD EPYC).", "r²SCAN+rVV10, HSE06 band edges of the film's bulk crystal in VASP (5 atoms): 689 s on 32 vCPUs (AMD EPYC).", "r²SCAN+rVV10 Berry phases and PBEsol optical permittivity of the film's bulk crystal in VASP (5 atoms): 880 s on 32 vCPUs (AMD EPYC).", "r²SCAN+rVV10 relaxation of an electrode's bulk crystal in VASP (4 atoms): 309 s on 16 vCPUs (AMD EPYC).", "search for an interface's structure with the learned potential PET-MAD, 4 runs (27 atoms): 23 to 50 s each on 8 vCPUs (Intel Xeon).", "first relaxation of a capacitor with the learned potential PET-MAD, 5 runs (32 to 52 atoms): 10 to 24 s each on 8 vCPUs (AMD EPYC, Intel Xeon).", "r²SCAN+rVV10 relaxation of a capacitor in VASP, with steps from PET-MAD, 5 runs (32 to 52 atoms): 446 to 2,356 s each on 32 vCPUs (AMD EPYC).", "r²SCAN+rVV10 single point of a capacitor in VASP, with Bader charges by critic2, 3 runs (52 atoms): 324 to 689 s each on 32 vCPUs (AMD EPYC, Intel Xeon).", "PBEsol, LDA, RPBE single points of a capacitor in VASP, 3 runs (52 atoms): 318 to 607 s each on 32 vCPUs (AMD EPYC).", "PBEsol single point of a capacitor in VASP, 3 runs (52 atoms): 414 to 488 s each on 32 vCPUs (AMD EPYC).", "r²SCAN+rVV10 single point of a capacitor with spin in VASP, 3 runs (52 atoms): 971 to 1,617 s each on 32 vCPUs (AMD EPYC).", "TASK single point of a capacitor in VASP, 3 runs (52 atoms): 423 to 761 s each on 32 vCPUs (AMD EPYC, Intel Xeon).", "r²SCAN+rVV10 band edges and Berry phase of a crystal that repeats the film's middle in VASP, 3 runs (5 atoms): 96 to 237 s each on 32 vCPUs (AMD EPYC)."]}